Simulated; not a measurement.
{"formula": "LiSr2SiO4F", "space_group": "P2_1/m", "property": "Bader charges", "method": {"name": "r²SCAN, with Bader's analysis of the density", "program": "our DFT code", "known_error": "In our tests on over 100 crystals, our DFT code's and VASP's mean charges of an element differed by 0.01 e in the median, and by about 0.3 e at most, in perchlorates, where our DFT code's match a calculation with all the electrons."}, "notes": ["A Bader charge is not an oxidation state: in a salt it's usually smaller, and in an alloy it also counts how the atoms share the space.", "Our own script averages the atoms' charges, and gives any maximum of the density on a bond between two like atoms of a non-metal or metalloid to those atoms.", "The remaining notes are on the crystal's structure and ground state.", "The gap in r²SCAN is typically 20 to 30% too narrow, by our tests."], "structure": {"cell": {"a": 6.547, "b": 5.402, "c": 6.936, "beta": 112.52}, "sites": [["Li", "2e", 0.148, 0.25, 0.8813], ["Sr", "2e", 0.1601, 0.25, 0.3732], ["Sr", "2e", 0.6355, 0.25, 0.8996], ["Si", "2e", 0.6546, 0.25, 0.3347], ["O", "2e", 0.4032, 0.25, 0.1563], ["O", "2e", 0.6601, 0.25, 0.5693], ["O", "4f", 0.2233, 0.5069, 0.7115], ["F", "2a", 0, 0, 0]], "relaxed_in": "r²SCAN", "starting_structure": "a calculated one from the Materials Project"}, "values": {"mean_charges_e": {"Li": 0.91, "Sr": 1.64, "Si": 3.29, "O": -1.65, "F": -0.89}, "mean_basin_volumes_Å3": {"Li": 3.0, "Sr": 16.1, "Si": 2.7, "O": 15.5, "F": 13.4}}, "ground_state": {"method": "r²SCAN", "program": "our DFT code", "energy_above_hull_meV_per_atom": 5, "magnetic_order": "none"}, "run_times": {"this_property": ["Our DFT code, r²SCAN single point with Bader charges (18 atoms, 180 k-points): 10 s on 16 vCPUs (AMD EPYC)."]}}